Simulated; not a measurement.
{"formula": "Hf2FeP", "space_group": "P2_1/m", "property": "orbital make-up of the electronic states", "method": {"name": "r²SCAN, with Löwdin's projections of the states", "program": "our DFT code", "known_error": "In our tests on 61 crystals, our DFT code and VASP agreed within 0.05 eV on a centre and 1 point on a share nine times in ten, but another choice of orbitals often changes a share by 10 to 60% of itself, and typically moves a centre by 0.1 eV, or by 0.3 for an early metal's d and 0.7 for a metal's p."}, "notes": ["Our DFT code projects the states on free atoms' orbitals, made orthogonal by Löwdin's method, and our own script averages over energy, so counts and shares are approximate.", "A shell's centre is the mean energy of the middle 80% of its filled states, over all its element's atoms, and its marks are the means around their 10% and 90% points. Its count includes its share of the bonds, so a formally empty shell has one too.", "Energies are from the Fermi level, and states are counted down to −12 eV, or −17 for Hf 5d and P 3p. A shell may have gaps between its marks, so its centre is a mean and needn't be a level. Weight in a distant band can pull a mark far out, and the centre too.", "Densities of states are of both spins, and are converged to about 5%, except beside narrow peaks and in dips. Those at the Fermi level are averaged over about 0.1 eV, so beside a steep edge they take in its tail.", "The rest of the states lies in shells that aren't named, such as most elements' outer s, or in no orbital, as between the atoms. Most metals' empty p shells aren't projected on, so their neighbours' counts and shares take in part of that weight.", "These states are calculated without spin–orbit coupling, which would split Hf 5d.", "The remaining notes are on the crystal's structure and ground state.", "r²SCAN puts the magnetic metals Cr, Fe and Co too low in energy beside many of their compounds, so one that has been made can seem unstable, most of all where that element is among its competing phases.", "r²SCAN can give a metal moments that are too large, or that the real one lacks, and can choose the wrong order."], "structure": {"cell": {"a": 5.243, "b": 3.512, "c": 7.559, "beta": 108.7}, "sites": [["Hf", "2e", 0.2107, 0.25, 0.425], ["Hf", "2e", 0.7214, 0.25, 0.9316], ["Fe", "2e", 0.1291, 0.25, 0.7838], ["P", "2e", 0.6323, 0.25, 0.2874]], "relaxed_in": "r²SCAN", "starting_structure": "a calculated one from the Alexandria database"}, "values": {"filled_shells": {"Hf 5d": {"electrons_per_atom": 3.1, "centre_eV": -2.34, "lower_mark_eV": -6.5, "upper_mark_eV": -0.5}, "Fe 3d": {"electrons_per_atom": 6.8, "centre_eV": -2.25, "lower_mark_eV": -4.1, "upper_mark_eV": -0.8}, "P 3p": {"electrons_per_atom": 3.8, "centre_eV": -4.61, "lower_mark_eV": -6.4, "upper_mark_eV": -1.6}}, "states_at_the_fermi_level_per_eV_per_atom": 0.4, "mean_states_per_eV_per_atom_in_ranges_from_the_fermi_level": {"−1.5 to 0 eV": 0.87, "−0.3 to 0 eV": 0.44, "0 to 0.3 eV": 0.6, "0 to 1.5 eV": 0.63}, "shares_at_the_fermi_level_percent": {"Hf 5d": 54, "Fe 3d": 30, "P 3p": 5, "the rest": 11}, "states_at_the_fermi_level_per_eV_per_atom_of_its_element": {"Hf 5d": 0.43, "Fe 3d": 0.48, "P 3p": 0.074}}, "ground_state": {"method": "r²SCAN", "program": "our DFT code", "energy_above_hull_meV_per_atom": 112, "magnetic_order": "antiferromagnetic"}, "notes_on_the_results": {"notes": ["Within 1.5 eV of the Fermi level the density of states, per eV and atom and averaged over about 0.1 eV, is highest (1.25) at the lower end of that range. Within 1.5 eV of the Fermi level it is lowest (0.38) at −0.05 eV."]}, "run_times": {"this_property": ["Our DFT code, r²SCAN single point with density of states (8 atoms, 350 k-points, 2,223-point k-mesh for the density of states, spin-polarised): 2.9 min on 16 vCPUs (AMD EPYC)."]}}